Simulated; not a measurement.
{"formula": "LaO", "space_group": "I-43m", "property": "electric field gradients and quadrupole couplings", "method": {"name": "r²SCAN+rVV10", "program": "dft", "known_error": "In our tests on 74 crystals, none a known magnet or with a U, 83 quadrupole couplings lay typically 10% from the measured ones, but small ones can be far off, and in four salts with nearly degenerate d orbitals Fe's Mössbauer splittings were mostly 1.6 to 3 times too large."}, "notes": ["The gradients are for atoms at rest. Vzz is the tensor's principal value of largest size. A coupling is the size of eQVzz/h, for the isotope's tabulated quadrupole moment Q (Stone, IAEA, INDC(NDS)-0833, 2021).", "The gradients are those of the magnetic state, whose order, uneven filling of the orbitals or slight distortion can give a site a gradient or an asymmetry that the structure's symmetry forbids. Where it makes a site's atoms differ, the largest is given. An NQR line leaves out the hyperfine field of that order, which would split it.", "The remaining notes are on the crystal's structure and ground state.", "Without a U, r²SCAN+rVV10 can turn an insulating oxide or halide with moments into a metal.", "r²SCAN+rVV10 can give a metal moments that are too large, or that the real one lacks, and can choose the wrong order."], "caution": "Some of these results are doubtful; see the notes after them.", "values": {"sites": {"La": {"Vzz_1e21_V_per_m2": -38.2, "asymmetry": 0.0, "Vzz_axis": "along ⟨111⟩ (towards a neighbouring O)", "isotope": "139La", "quadrupole_coupling_size_MHz": 190, "highest_NQR_line_MHz": 40.8}, "O": {"Vzz_1e21_V_per_m2": -1.95, "asymmetry": 0.0, "isotope": "17O", "quadrupole_coupling_size_MHz": 1.21, "highest_NQR_line_MHz": 0.362}}}, "structure": {"cell": {"a": 7.449}, "sites": [["La", "8c", 0.1767, 0.1767, 0.1767], ["O", "8c", 0.3578, 0.3578, 0.3578]], "relaxed_in": "r²SCAN+rVV10", "starting_structure": "a calculated one from the Alexandria database"}, "ground_state": {"method": "r²SCAN+rVV10", "program": "dft", "energy_above_hull_meV_per_atom": 111, "magnetic_order": "antiferromagnetic", "kind_of_order_is_decided_in_this_method": false}, "notes_on_the_results": {"notes": ["Among the atoms of La, Vzz lies along 4 different directions.", "At O, a coarser mesh of k-points may change the gradient by up to a quarter, or by 0.04 × 10²¹ V/m² where it is small.", "The remaining notes are on the crystal's structure and ground state.", "The crystal lies 111 meV per atom above another structure of this formula, one from the Materials Project in space group Fm-3m.", "The magnetic order is undecided, since the lowest states are too close to rank with confidence. Each spin is spread over several atoms or lies between them. The spin density's absolute value adds up to 0.33 μB per formula unit, and the moments within atomic spheres, without their signs, to 0.04. The state that counts as parallel spins has a net moment of 0.51 μB per formula unit."]}, "run_times": {"this_property": ["r²SCAN+rVV10 single point with electric field gradients, 2 runs (16 atoms, spin-polarised): 2.5 min (500 k-points) and 3.5 min (256 k-points) on 4 vCPUs (Intel Xeon).", "r²SCAN+rVV10 single point with electric field gradients, 2 runs (16 atoms, spin-polarised): 2.4 min (256 k-points) and 3.5 min (500 k-points) on 16 vCPUs (Intel Xeon).", "Together these used 2.0 vCPU-hours."]}}